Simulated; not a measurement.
{"formula": "NaBS2O8", "space_group": "P2/c", "property": "point defect", "of": {"defect": "Be on B's site"}, "method": {"name": "HSE06 supercell at one k-point, with the atoms held where r²SCAN left them after a search in PBEsol, and corrected for its size", "program": "VASP 6.6.1, with our DFT code for the band gap and the permittivities, and pydefect 0.10.1 for the correction", "known_error": "Only two deep acceptors' levels were checked, which were 0.06 and 0.13 eV deeper than measured; it binds localised holes less deeply than our study in r²SCAN, by up to 2 eV in the widest gaps."}, "notes": ["Charges from +1 to −1 were calculated, in a supercell of 96 atoms whose images lie 11.0 Å apart. There, at one mean-value k-point, away from Γ, VASP relaxed ten defect structures with PBEsol, and then, with r²SCAN, the best at each charge that the defect held. A relaxation stops, often at its first step in the second functional, once it is predicted to gain under 4 meV more in the first or 8 meV in the second, and that gain is counted. One that runs out of steps may have up to 50 meV left. The size correction (after Kumagai and Oba) uses a static permittivity of 3.4 to 5.9 by axis.", "Only the nearest neighbours are listed, so longer bonds may be left out.", "The remaining notes are on the crystal's structure and ground state.", "The gap in r²SCAN is typically 20 to 30% too narrow, by our tests."], "caution": "Some of these results are doubtful; see the notes after them.", "values": {"host_band_gap_eV": 8.24, "stable_charges": [0, -1], "further_charges_may_be_stable": true, "transition_levels": [{"charges": "0/-1", "above_valence_band_eV": 1.07, "below_conduction_band_eV": 7.18}]}, "structure": {"cell": {"a": 5.513, "b": 7.535, "c": 7.77, "beta": 108.78}, "sites": [["Na", "2e", 0, 0.066, 0.25], ["B", "2f", 0.5, 0.5457, 0.25], ["S", "4g", 0.3685, 0.2746, 0.0051], ["O", "4g", 0.1628, 0.1535, 0.9927], ["O", "4g", 0.3224, 0.4422, 0.1038], ["O", "4g", 0.3257, 0.3406, 0.8111], ["O", "4g", 0.3747, 0.2121, 0.4131]], "relaxed_in": "r²SCAN", "starting_structure": "a calculated one from the Materials Project"}, "ground_state": {"method": "r²SCAN", "program": "our DFT code", "energy_above_hull_meV_per_atom": 0, "magnetic_order": "none"}, "notes_on_the_results": {"notes": ["VASP then ran HSE06 on two of the defect's structures and on the perfect cell, with the atoms held. Those are the states that were stable in r²SCAN or might become so, and the hybrid hasn't tested any other charge. The valence-band top is the perfect cell's highest level, moved by r²SCAN's step from its k-point to the true top, and the gap of 8.2 eV is HSE06's by our DFT code.", "As the Fermi level rises through the gap, the defect's charge goes from 0 to −1. (0/−1) lies 1.07 eV above the valence-band top and 7.18 eV below the conduction-band bottom. No positive state was found to be stable in the gap (but no starting structure put a second hole into the first one's distortion).", "Counting from the valence-band top, the study from r²SCAN's energies, in the same gap, has (0/−1) at 2.45 eV. That study's energy at a charge of 0 isn't plain r²SCAN's, whose self-interaction tends to spread a carrier. The trapped hole's energy is taken from its orbital, as calculated in the same structure without that carrier.", "At a charge of −1, it has 4 O at 1.61 Å, where B had 4 O at 1.47 Å. At a charge of 0, with one unpaired electron and 90% of the atoms' spin on two O, it has 4 O at 1.58 to 1.71 Å, where B had 4 O at 1.47 Å.", "With self-interaction taken out, the study in r²SCAN traps a hole 2.45 eV from the valence-band top, at a charge of 0. Methods can differ by half an eV or more on such a carrier, even on one structure.", "HSE06 often makes so wide a gap too narrow, by a few tenths of an eV or, in the widest, by over 2 eV, so levels may lie further from one edge or both than is given, and one just inside the true gap may be missed."]}, "run_times": {"this_property": ["Our DFT code, r²SCAN single point (24 atoms, 36 k-points): 21 s on 4 vCPUs (Intel Xeon).", "Our DFT code, HSE06 single point (24 atoms, 20 k-points): 26 s on 16 vCPUs (AMD EPYC).", "Our DFT code, r²SCAN single point with band energies (24 atoms, 72 k-points, bands at 4 k-points): 4 s on 16 vCPUs (AMD EPYC).", "Our DFT code, r²SCAN DFPT Γ-point phonons, permittivity and Born charges with their ground state (24 atoms, 36 k-points, further k-points of its own for the field's response): 44 s on 16 vCPUs (AMD EPYC).", "pydefect, finite-size charge corrections, 19 runs: 2 to 4 s each on 4 vCPUs, summing to 47 s.", "Its runs, timed or not, include those on the perfect crystal, and the semilocal search for the defect's structures."]}}